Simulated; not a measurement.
{"formula": "Ag4BrCl6", "space_group": "Cm", "property": "magnetic ground state among collinear orders", "method": {"name": "r²SCAN+rVV10", "program": "dft", "known_error": "On oxides and halides that come out as metals without a U in our tests, it told rightly whether a magnet has a net moment or is an antiferromagnet in 25 of 44, and gave moments to 32 of 38 that have no magnetic order. Its competing phases and elements may have used any of our builds. Put on one zero, their energies agreed within 0.13 meV per atom in nine of ten, but about one magnetic run in fifty ended in another state."}, "notes": ["The moments are spins alone, and a site's is that within a sphere whose radius is about 0.4 of its atom's shortest bond.", "A label such as Ag1 counts that element's sites, in the structure's order.", "Without a U, r²SCAN+rVV10 can turn an insulating oxide or halide with moments into a metal.", "r²SCAN+rVV10 can give a metal moments that are too large, or that the real one lacks, and can choose the wrong order."], "caution": "Some of these results are doubtful; see the notes after them.", "values": {"magnetic_order": "antiferromagnetic", "kind_of_order_is_decided_in_this_method": true, "net_moment_μB_per_formula_unit": 0.0, "site_moments_μB": {"Ag1": [0.05, -0.05], "Ag2": [0.29, -0.29], "Ag3": [0.1, -0.1], "Br": [0.08, -0.08], "Cl3": [0.13, -0.13], "Cl4": [0.14, -0.14]}, "list_of_orders": [{"order": "the ground state's order (spins opposed in all of the Ag2–Ag2 pairs at 6.86 Å and none at 7.42 Å)", "energy_meV_per_magnetic_atom": -1.5}, {"order": "parallel spins", "energy_meV_per_magnetic_atom": 0}, {"order": "spins opposed in all of the Ag2–Ag2 pairs at 6.86 Å and all at 7.42 Å", "energy_meV_per_magnetic_atom": 1.5}, {"order": "spins opposed in none of the Ag2–Ag2 pairs at 6.86 Å and all at 7.42 Å", "energy_meV_per_magnetic_atom": 5.1}]}, "structure": {"cell": {"a": 10.656, "b": 8.648, "c": 7.939, "beta": 130.77}, "sites": [["Ag", "2a", 0, 0, 0], ["Ag", "2a", 0.2805, 0, 0.9416], ["Ag", "4b", 0.0234, 0.2682, 0.44], ["Br", "2a", 0.89, 0, 0.2731], ["Cl", "2a", 0.2936, 0, 0.3369], ["Cl", "2a", 0.714, 0, 0.6398], ["Cl", "4b", 0.0005, 0.3053, 0.1132], ["Cl", "4b", 0.0668, 0.2033, 0.7766]], "relaxed_in": "r²SCAN+rVV10", "starting_structure": "a calculated one from the Alexandria database"}, "ground_state": {"method": "r²SCAN+rVV10", "program": "dft", "energy_above_hull_meV_per_atom": 80}, "notes_on_the_results": {"notes": ["By their coarse meshes of k-points, the list's energies can be several meV off.", "Spins are opposed in all of the Ag2–Ag2 pairs at 6.86 Å and in none at 7.41 Å.", "This is the lowest state found from nine collinear starts. The list's distances and energies, per magnetic atom, are from rougher runs with fewer k-points, on the structure relaxed from parallel spins. With the two compared states relaxed and with the full k-points, this state lies 4.2 meV per magnetic atom below parallel spins. The list leaves out the state without moments, which lies at +36. The atoms that count as magnetic here are 1/4 of the Ag."]}}